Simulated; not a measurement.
{"material": "amorphous Ti₆₇Bi₃₃ oxide", "nominal_atomic_percent": {"Bi": 11.64, "O": 64.73, "Ti": 23.63}, "how_its_cells_were_made": "The learned potential PET-MAD-S 1.6 cooled 6 melts of about 102 atoms (starting temperature 3100 to 3700 K) at 68 to 82 K/ps, with its pressure corrected to DFT's, to 45% of their starting temperature, and then to 300 K in a few ps. VASP, in r²SCAN+rVV10 without spin, then relaxed each glass's atoms and volume at 0 K. Springs kept the hot anions from pairing. So fast a quench leaves more disorder than a real glass has, and the composition may really crystallise or unmix.", "cell": "Number 1 of 6. One cell's values scatter about the glass's.", "atoms_in_the_cell": {"Bi": 12, "O": 66, "Ti": 24}, "structure": {"method": "A learned potential's quench, last relaxed in r²SCAN+rVV10 by our DFT code.", "cubic_cell_side_angstrom": 10.974, "positions_angstrom": {"Bi": [[3.3, 4.41, 1.3], [6.21, 1.94, 2.45], [5.29, 5.94, 7.34], [3.86, 2.78, 7.87], [9.98, 8.91, 8.94], [6.35, 5.68, 2.79], [8.76, 1.05, 7.12], [7.0, 4.12, 10.46], [10.55, 5.48, 3.49], [9.66, 5.05, 7.79], [0.5, 9.25, 1.55], [2.64, 0.5, 3.98]], "O": [[4.8, 1.24, 0.18], [7.43, 10.63, 1.84], [7.78, 3.04, 6.51], [6.5, 3.81, 3.98], [2.37, 2.38, 0.64], [10.6, 0.57, 5.25], [9.74, 1.6, 1.62], [0.29, 4.88, 6.42], [8.79, 9.24, 5.17], [5.95, 3.91, 1.4], [8.18, 9.66, 8.0], [4.02, 1.32, 6.2], [10.66, 10.97, 8.19], [5.87, 2.76, 9.1], [9.38, 10.35, 10.83], [10.78, 1.94, 10.27], [2.29, 0.8, 9.42], [5.95, 7.84, 9.0], [8.73, 5.36, 5.17], [3.03, 9.7, 7.81], [6.93, 6.22, 0.52], [10.13, 3.11, 4.66], [9.3, 5.26, 10.61], [0.31, 5.59, 9.09], [5.82, 9.55, 6.64], [10.2, 7.46, 4.28], [2.19, 3.45, 5.03], [4.56, 8.02, 3.35], [5.29, 5.32, 9.73], [2.08, 5.16, 10.66], [9.25, 7.12, 7.2], [3.44, 7.28, 9.82], [3.29, 5.13, 7.92], [1.7, 2.4, 7.39], [9.69, 10.46, 3.16], [4.14, 5.32, 3.8], [5.35, 0.21, 8.41], [3.87, 10.73, 2.34], [1.81, 7.54, 7.92], [1.35, 0.16, 1.01], [4.35, 6.39, 1.23], [6.32, 9.87, 4.1], [7.37, 1.9, 0.38], [3.52, 9.75, 10.87], [4.12, 2.4, 3.38], [5.75, 8.56, 0.81], [8.62, 8.02, 10.59], [2.47, 8.24, 1.92], [10.31, 2.53, 7.5], [3.59, 9.7, 5.32], [1.91, 5.58, 2.52], [8.15, 8.21, 2.19], [4.81, 3.93, 6.29], [2.06, 7.25, 4.77], [1.01, 8.88, 10.24], [1.15, 9.85, 3.62], [6.82, 7.33, 5.14], [0.75, 9.17, 6.21], [8.15, 1.8, 3.88], [0.83, 1.79, 3.07], [4.24, 7.4, 6.28], [0.2, 3.89, 1.26], [6.75, 10.28, 10.17], [8.21, 1.4, 9.15], [10.71, 6.66, 1.22], [8.62, 5.46, 2.41]], "Ti": [[3.0, 0.68, 0.11], [8.13, 3.53, 4.9], [2.94, 6.85, 3.29], [3.96, 3.71, 4.64], [9.95, 1.37, 3.58], [7.52, 9.33, 0.58], [5.25, 6.9, 10.67], [5.42, 8.55, 5.0], [4.31, 10.65, 6.88], [6.18, 1.17, 9.94], [6.47, 9.48, 8.45], [0.64, 1.43, 8.64], [2.38, 8.33, 6.28], [2.19, 6.05, 8.95], [0.18, 5.25, 0.1], [2.62, 8.92, 9.48], [0.62, 2.04, 1.26], [10.68, 9.72, 4.83], [0.61, 3.19, 6.0], [8.78, 6.6, 0.84], [9.12, 1.14, 10.81], [8.73, 7.3, 5.47], [4.14, 9.06, 1.73], [7.99, 9.62, 3.35]]}}, "density": {"method": "The volume that VASP's r²SCAN+rVV10 gave after the learned potential's quench.", "known_error": "It was 4% from the measured density (root mean square) in 45 oxide glasses and dense films.", "g_per_cm3": 5.92}, "thermal_conductivity": {"method": "Calculated by the harmonic theory of Allen and Feldman, in r²SCAN+rVV10 without spin, by our plane-wave PAW DFT code. That relaxed the cell's atoms again at its volume, to 0.003 eV/Å, and found its force constants by perturbation theory, at 500 eV and Γ. They were interpolated to 4×4×4 wavevectors, with the long-ranged forces of the Born charges. A mode's diffusivity sums its couplings to the others by the heat flux, and we gave that sum's delta function a Gaussian's standard deviation of 1.1 meV, which is four spacings of the lower half of the modes. The modes have Bose–Einstein statistics, and the structure is frozen at every temperature. Anharmonicity, the long free paths of sound waves, any electrons' heat and a film's interfaces are left out.", "known_error": "It usually reads low, and it failed its check on films. For about 55 bulk oxide glasses at room temperature, it gave a median 0.8 of the measured value, and 0.65 to 1.1 for eight in ten. About a quarter of those were measured as diffusivities, which we multiplied by our own heat capacities. For 19 oxide and nitride films the median was 0.8 too, but that range was 0.5 to 1.6, and it predicted the changes between one laboratory's films no better than assuming none. In–Zn and In–Ga–Zn oxides read 0.45 to 0.75, and no oxide of Hf or Zr could be checked. Other temperatures are nearly unchecked, and the cold values can be much lower still, as Si₃N₄'s was at 100 K.", "at_300_k_w_per_m_k": 0.869, "along_x_y_and_z_at_300_k_w_per_m_k": [0.922, 0.84, 0.845], "by_temperature_w_per_m_k": {"100 K": 0.389, "150 K": 0.569, "200 K": 0.703, "250 K": 0.8, "300 K": 0.869, "400 K": 0.956, "500 K": 1.0, "600 K": 1.03}}, "dielectric_response": {"method": "Perturbation theory in r²SCAN+rVV10 by our DFT code, on a shifted 2×2×2 mesh, with the ions' part from the harmonic modes at Γ. One soft mode can dominate that part in a cell.", "known_error": "These weren't themselves checked against measurements. In 356 oxide cells both constants were a median 2% above those of a method in VASP, whose static constant erred by about 25% against measured oxides. That one was 1.6 to 1.8 times too high for five of nine films with much La or Zr, and only 0.4 to 0.6 of the four highest measured constants, those of Nb₂O₅, SrTa₂O₆, LaLuO₃ and a bismuth borate.", "electronic_dielectric_constant": 5.52, "static_dielectric_constant": 35.5, "mean_born_charges_e": {"Bi": 4.65, "O": -2.72, "Ti": 5.15}}, "run_times": ["r²SCAN+rVV10 relaxation, perturbation theory with a field and Allen–Feldman sums in our DFT code (102 atoms): 720 s on 16 vCPUs (AMD EPYC)."]}